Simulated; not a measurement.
{"formula": "Rb2SnAs2S6", "space_group": "P-3", "property": "Bader charges", "method": {"name": "r²SCAN+rVV10, with Bader's analysis of the density", "program": "our DFT code", "known_error": "In our tests on over 100 crystals, our DFT code's and VASP's mean charges of an element differed by 0.01 e in the median, and by about 0.3 e at most, in perchlorates, where our DFT code's match a calculation with all the electrons."}, "notes": ["A Bader charge is not an oxidation state: in a salt it's usually smaller, and in an alloy it also counts how the atoms share the space.", "Our own script averages the atoms' charges, and gives any maximum of the density on a bond between two like atoms of a non-metal or metalloid to those atoms.", "The values leave out spin–orbit coupling.", "The remaining notes are on the crystal's structure and ground state.", "The gap in r²SCAN+rVV10 is typically 20 to 30% too narrow, by our tests."], "values": {"mean_charges_e": {"Rb": 0.83, "Sn": 1.68, "As": 0.82, "S": -0.83}, "mean_basin_volumes_Å3": {"Rb": 27.2, "Sn": 15.0, "As": 20.4, "S": 30.1}}, "structure": {"cell": {"a": 6.742, "c": 7.421}, "sites": [["Rb", "2d", "1/3", "2/3", 0.394], ["Sn", "1a", 0, 0, 0], ["As", "2d", "1/3", "2/3", 0.93], ["S", "6g", 0.1316, 0.3361, 0.7776]], "relaxed_in": "r²SCAN+rVV10", "starting_structure": "a calculated one, made by putting other elements into a structure from the Materials Project or the Crystallography Open Database and relaxing it with the learned potential PET-OMat"}, "ground_state": {"method": "r²SCAN+rVV10", "program": "our DFT code", "energy_above_hull_meV_per_atom": 0, "magnetic_order": "none"}, "run_times": {"this_property": ["Our DFT code, r²SCAN+rVV10 single point with Bader charges (11 atoms, 150 k-points): 45 s on 4 vCPUs (Intel Xeon)."]}}